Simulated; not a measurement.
{"formula": "Ba2Pd3InSn4", "space_group": "P-4m2", "property": "relaxed structure and formation energy", "method": {"name": "r²SCAN", "program": "dft", "known_error": "On alloys and other crystals with few anions or none in our tests, it missed measured formation enthalpies by 0.05 eV per atom and volumes by 1.5% on average. Its competing phases and elements may have used any of our builds. Put on one zero, their energies agreed within 0.13 meV per atom in nine of ten, but about one magnetic run in fifty ended in another state."}, "notes": ["A learned potential took the relaxation's first steps, and DFT finished it. No distortion of lower symmetry was looked for, except any that an order of spins or orbitals brings, so the crystal may be unstable against one.", "The values with spin–orbit coupling rest on a further run, with no atom moved. All the others leave it out.", "The hull is built from a list of measured and predicted phases of these elements, in the same method. Most of those were relaxed by a learned potential and then loosely by DFT, which in a few left the potential's cell as it was.", "In our tests the cohesive energies of 22 transition metals missed by 0.4 eV per atom on average, and a compound carries its elements' errors in proportion.", "The states at the Fermi level are averaged over about 0.1 eV.", "A label such as Pd1 counts that element's sites, in the structure's order.", "Our list of phases has no other structure of this formula, so none was compared.", "r²SCAN puts grey tin, the reference for Sn, about 0.1 eV per atom too far below white tin, the metal (against the real difference in Mehl et al., arXiv:2010.07168). So a metal's formation energy can be about 0.1 eV too high for each Sn atom, as our fit to measured intermetallics also finds, with a wide scatter. That changes its energy above the hull only where elemental Sn is a competing phase."], "structure": {"cell": {"a": 4.727, "c": 11.433}, "sites": [["Ba", "2g", 0, 0.5, 0.2542], ["Pd", "1a", 0, 0, 0], ["Pd", "2g", 0, 0.5, 0.6202], ["In", "1b", 0.5, 0.5, 0], ["Sn", "1c", 0.5, 0.5, 0.5], ["Sn", "1d", 0, 0, 0.5], ["Sn", "2g", 0, 0.5, 0.8573]], "relaxed_in": "r²SCAN", "before_relaxation": {"source": "a calculated one from the Alexandria database", "space_group": "P-4m2", "cell": {"a": 4.762, "c": 11.503}, "sites": [["Ba", "2g", 0, 0.5, 0.2532], ["Pd", "1a", 0, 0, 0], ["Pd", "2g", 0, 0.5, 0.6211], ["In", "1b", 0.5, 0.5, 0], ["Sn", "1c", 0.5, 0.5, 0.5], ["Sn", "1d", 0, 0, 0.5], ["Sn", "2g", 0, 0.5, 0.8573]]}}, "values": {"formation_energy_eV_per_atom": -0.693, "energy_above_hull_meV_per_atom": 24, "cohesive_energy_eV_per_atom": 3.87, "band_gap_eV": 0.0, "states_at_fermi_level_per_eV_per_atom": 0.42, "unenhanced_sommerfeld_coefficient_mJ_per_K2_per_mol_of_atoms": 1.0, "density_g_per_cm3": 7.69, "volume_Å3_per_atom": 25.54, "magnetic_order": "none", "formation_energy_with_spin_orbit_eV_per_atom": -0.691, "band_gap_with_spin_orbit_eV": 0.0, "states_at_fermi_level_with_spin_orbit_per_eV_per_atom": 0.43, "dimensions_of_bonding": 3, "is_polar": false, "nearest_neighbours_Å": {"Pd–Sn": 2.71, "In–Sn": 2.87, "Ba–Sn": 3.58}, "neighbours": {"Ba": "8 Sn (4 at 3.58 and 4 at 3.67 Å), 6 Pd (4 at 3.64 and 2 at 3.75 Å) and 2 In at 3.75 Å", "Pd1": "4 Sn at 2.87 Å, 4 In at 3.34 Å and 4 Ba at 3.75 Å", "Pd2": "5 Sn (1 at 2.71 and 4 at 2.73 Å) and 4 Ba at 3.64 Å", "In": "4 Sn at 2.87 Å, 4 Pd at 3.34 Å and 4 Ba at 3.75 Å", "Sn1 and Sn2": "4 Pd at 2.73 Å, 4 Sn at 3.34 Å and 4 Ba at 3.67 Å [distorted cuboctahedron]", "Sn3": "3 Pd (1 at 2.71 and 2 at 2.87 Å), 2 In at 2.87 Å and 4 Ba at 3.58 Å"}, "lowest_mixture_of_other_formulas": [{"formula": "BaPdSn2", "space_group": "Cmcm", "share_of_atoms": 0.667, "formation_energy_eV_per_atom": -0.748, "structure_is_by_analogy": true}, {"formula": "Pd2In3", "space_group": "P-3m1", "share_of_atoms": 0.167, "formation_energy_eV_per_atom": -0.556, "structure_is_from": "the Materials Project"}, {"formula": "BaPd2Sn2", "space_group": "P2_1/m", "share_of_atoms": 0.167, "formation_energy_eV_per_atom": -0.752, "structure_is_from": "OQMD"}], "energy_above_that_mixture_meV_per_atom": 24}, "notes_on_the_results": {"notes": ["The formation energy is relative to bcc Ba, fcc Pd (ferromagnetic in r²SCAN, unlike the real metal; the moments lower that metal by about 10 meV per Pd atom), tetragonal In and grey Sn.", "No lower state came from starting with parallel or opposed spins."]}, "run_times": {"relaxation_and_ground_state": ["The learned potential PET-MAD, first guess at the structure, which DFT may not use (10 atoms): 13 s on 4 vCPUs (AMD EPYC).", "r²SCAN single point, 8 runs (10 atoms): from 12 s (128 k-points, light settings) to 29 s (384 k-points) on 4 vCPUs (AMD EPYC), summing to 2.8 min.", "r²SCAN single point, 3 runs (20 atoms, 64 k-points, spin-polarised, light settings): 15 to 21 s each on 16 vCPUs (AMD EPYC), summing to 53 s.", "r²SCAN relaxation (10 atoms, 144 k-points, 4 steps): 26 s on 4 vCPUs (AMD EPYC).", "r²SCAN relaxation (10 atoms, 384 k-points, 4 steps): 15 s on 16 vCPUs (AMD EPYC).", "r²SCAN single point with band energies (10 atoms, 196 k-points, bands at 101 k-points): 16 s on 16 vCPUs (AMD EPYC).", "r²SCAN single point with density of states (10 atoms, 72 k-points, 576-point k-mesh for the density of states): 31 s on 4 vCPUs (AMD EPYC).", "r²SCAN+SOC single point with density of states (10 atoms, 72 k-points, 576-point k-mesh for the density of states): 35 s on 16 vCPUs (AMD EPYC).", "Together these used 48 vCPU-minutes."]}}